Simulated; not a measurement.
{"formula": "Ag3PO4", "space_group": "R3c", "property": "effective masses", "method": {"name": "r²SCAN without spin–orbit coupling or phonons, as the bare bands' conductivity masses, averaged over each edge's carriers at 300 K", "program": "The DFT code and BoltzTraP2 26.3.1"}, "notes": ["A carrier's mass is the harmonic mean over directions.", "The distance to the next band is the least at one k-point, among the states within 0.1 eV of the edge.", "Coordinates of k are in the reciprocal axes of the conventional cell.", "The remaining notes are on the crystal's structure and ground state.", "r²SCAN puts Cu's and Ag's filled d levels too high, so such a compound's gap is typically 0.8 to 1.5 eV too narrow, and can close."], "caution": "Some of these results are doubtful; see the notes after them.", "structure": {"cell": {"a": 8.51, "c": 10.457}, "sites": [["Ag", "18b", 0.0337, 0.2652, 0], ["P", "6a", 0, 0, 0.2318], ["O", "6a", 0, 0, 0.0815], ["O", "18b", 0.087, 0.1984, 0.2785]], "relaxed_in": "r²SCAN", "starting_structure": "a calculated one from the Alexandria database"}, "values": {"electron_mass_mₑ": 0.55, "electron_masses_by_direction_mₑ": {"in the ab plane": 0.52, "along c": 0.63}, "electron_density_of_states_mass_mₑ": 0.55, "effective_density_of_conduction_states_at_300_K_per_cm3": 1e+19, "conduction_bottom_at": "Γ", "distance_to_the_next_conduction_band_eV": 3.23, "hole_mass_mₑ": 2.0, "hole_masses_by_direction_mₑ": {"in the ab plane": 2.2, "along c": 1.7}, "hole_density_of_states_mass_mₑ": 4.4, "effective_density_of_valence_states_at_300_K_per_cm3": 2.3e+20, "valence_top_at": "zone-boundary point k = (0, 0.5, 1)", "distance_to_the_next_valence_band_eV": 0.21}, "ground_state": {"method": "r²SCAN", "program": "dft", "energy_above_hull_meV_per_atom": 10, "magnetic_order": "none"}, "notes_on_the_results": {"notes": ["The gap of these bands, 0.94 eV, is well under HSE06's with spin–orbit coupling, 2.01, so their edges may be other states than the real ones, or have other shapes.", "The remaining notes are on the crystal's structure and ground state.", "The crystal lies 10 meV per atom above another structure of this formula, one built by analogy with a form of Ag₃VO₄, in space group C2/c."], "on_the_method": {"known_error": "These bands' gap is far from HSE06's, which our tests don't cover, and a light band's mass can then be off by a factor of two or more."}}, "run_times": {"this_property": ["r²SCAN single point with band energies (16 atoms, 108 k-points, bands at 35 k-points): 27 s on 4 vCPUs (Intel Xeon).", "r²SCAN single point with band energies, 4 runs (16 atoms, 108 k-points): from 20 s (bands at 218 k-points) to 30 s (bands at 320 k-points) on 16 vCPUs (AMD EPYC), summing to 92 s.", "BoltzTraP2, band interpolation and Boltzmann transport (16 atoms, 5 bands, 467 irreducible k-points): 6 s on 4 vCPUs (AMD EPYC).", "Together these used 27 vCPU-minutes."]}}